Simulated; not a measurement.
{"formula": "NaScCl4", "space_group": "Pbcn", "property": "dielectric response", "method": {"name": "r²SCAN perturbation theory for the field, and r²SCAN+rVV10 finite displacements for the vibrations, at 0 K", "program": "dft", "known_error": "In our tests against measurements, in r²SCAN, electronic permittivities under 5, in transition metals' compounds, were typically 10% off (4 crystals), and static ones under 20 were 4% off (85, mostly measured at room temperature)."}, "notes": ["The indices and the reflectance, at normal incidence, hold well below the gap and above the vibrations, and the polarisability is by Clausius and Mossotti's relation. A single permittivity is a mean over directions, and the single index and the reflectance follow from the mean electronic permittivity. The principal indices are listed lowest first, and the birefringence is their spread.", "Tensors have x along a and y in the plane of a and b, and a Born tensor is that of the atom at its site's listed position, with a row for each direction of the field. An element's sites are numbered in the structure's order.", "The listed frequencies are harmonic, at Γ and transverse, with each degenerate set given once. Stability away from Γ wasn't calculated.", "The remaining notes are on the crystal's structure and ground state.", "The gap of a halide in r²SCAN+rVV10 is typically 25 to 35% too narrow, by our tests."], "caution": "The crystal's structure or ground state is in some doubt; see the notes after the results.", "values": {"static_permittivity": 6.53, "electronic_permittivity": 2.95, "ionic_permittivity": 3.58, "refractive_index": 1.72, "principal_refractive_indices": [1.687, 1.72, 1.744], "birefringence": 0.057, "reflectance_below_the_gap": 0.07, "electronic_polarisability_Å3_per_formula_unit": 13.9, "static_permittivity_tensor": [[6.04, 0, 0], [0, 5.86, 0], [0, 0, 7.7]], "electronic_permittivity_tensor": [[2.85, 0, 0], [0, 2.96, 0], [0, 0, 3.04]], "born_charges_e": [{"site": "Na", "mean": 1.21, "tensor": [[1.18, 0, 0.12], [0, 1.3, 0], [0.07, 0, 1.13]]}, {"site": "Sc", "mean": 3.32, "tensor": [[2.86, 0, -0.21], [0, 3.35, 0], [-0.21, 0, 3.75]]}, {"site": "Cl1", "mean": -1.15, "tensor": [[-0.95, 0.32, -0.24], [0.27, -0.98, -0.39], [-0.25, -0.43, -1.52]]}, {"site": "Cl2", "mean": -1.11, "tensor": [[-1.07, 0.5, 0.41], [0.45, -1.35, -0.33], [0.41, -0.29, -0.92]]}], "infrared_active_frequencies_cm-1": [32, 37, 61, 75, 87, 99, 104, 121, 136, 137, 152, 162, 170, 174, 180, 189, 206, 207, 222, 272, 275, 278, 324, 332, 344], "permittivity_that_each_adds": [0.02, 0.02, 0.5, 0.24, 0.04, 0.0, 0.03, 0.18, 0.0, 0.1, 0.01, 0.08, 0.45, 0.01, 0.19, 0.37, 0.03, 0.0, 0.03, 0.07, 0.58, 0.0, 0.31, 0.31, 0.01], "other_optical_frequencies_cm-1": [46, 50, 66, 67, 80, 81, 86, 92, 94, 97, 101, 104, 109, 113, 123, 128, 134, 140, 144, 157, 163, 180, 181, 183, 185, 189, 190, 192, 197, 200, 210, 213, 221, 223, 265, 266, 278, 287, 291, 330, 336, 354, 357, 383], "highest_polar_longitudinal_frequency_cm-1": 387}, "structure": {"cell": {"a": 6.092, "b": 15.35, "c": 6.347}, "sites": [["Na", "4c", 0, 0.1797, 0.25], ["Sc", "4c", 0, 0.4289, 0.25], ["Cl", "8d", 0.2298, 0.4498, 0.574], ["Cl", "8d", 0.239, 0.3205, 0.1038]], "relaxed_in": "r²SCAN+rVV10", "starting_structure": "a measured one from the Crystallography Open Database"}, "ground_state": {"method": "r²SCAN+rVV10", "program": "dft", "energy_above_hull_meV_per_atom": 1, "magnetic_order": "none"}, "notes_on_the_results": {"notes": ["Of the 3.58 that the ions add to the mean permittivity, 0.58 comes from the vibration at 275 cm⁻¹ (kinetic energy 52% Cl and 48% Sc), 0.50 from that at 61 cm⁻¹ (72% Cl and 25% Na) and 0.45 from that at 170 cm⁻¹ (57% Cl and 40% Na). The polar vibrations' mean frequency, weighted by what each adds and taken over inverse squares, is 118 cm⁻¹. That leaves out those under 61 cm⁻¹, which together add only 0.03.", "The lowest optical vibration's kinetic energy is 77% Cl and 21% Sc, and the highest one's 58% Sc and 41% Cl.", "The structure's symmetry forbids piezoelectricity.", "The remaining notes are on the crystal's structure and ground state.", "Learned potentials relaxed some other structures of this formula and put them higher, and DFT didn't calculate them, so one may still be lower."]}, "run_times": {"this_property": ["r²SCAN+rVV10 finite-difference Γ-point phonons with their ground state (24 atoms, 18 k-points): 2.4 min on 16 vCPUs (Intel Xeon).", "r²SCAN DFPT permittivity and Born charges with their ground state (24 atoms, 18 k-points, further k-points of its own for the field's response): 19 s on 16 vCPUs (AMD EPYC).", "Together these used 44 vCPU-minutes."]}}